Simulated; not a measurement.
{"what": "the Sn 3d and O 1s XPS lines at a defect", "defect": "Sn in place of Ga", "passivant": "H", "place": "2.6 Å into the amorphous InGaZnO₄ from interface 1, amorphous InGaZnO₄ under amorphous SiO₂", "stack": "amorphous SiO₂ on amorphous InGaZnO₄", "model": "The clean cell has 245 atoms and is 11.0 × 11.0 Å in the plane. It repeats 14 Å of amorphous InGaZnO₄ and 12 Å of amorphous SiO₂, with no vacuum. The periodic stack has 14 Å of amorphous InGaZnO₄ and 12 Å of amorphous SiO₂, with two abrupt interfaces and no hydrogen. Both glasses were melted and quenched together, with walls to keep their cations from mixing, on the learned potential NEP89, and then annealed on the learned potential PET-MAD, while a restraint kept the layers from polarising along the normal. This one was chosen from 8 that r²SCAN relaxed, by their energies, gaps, built-in fields and odd coordinations. r²SCAN aged it by keeping whichever of 644 local disturbances lowered it, and relaxed its atoms and its period at a fixed area. The disorder of so small a cell leaves a built-in field of about 0.6 V/nm in the amorphous SiO₂, in r²SCAN. It is one model of many possible local structures.", "method": "XPS binding energies by ΔSCF in VASP 6.6.1, with plane waves to 420 eV and PAW potentials, in the screened hybrid HSE06, the meta-GGA r²SCAN and the GGA PBEsol, each self-consistent. A binding energy is the total energy with one core electron taken from one atom, less the ground state's, with the atoms held. The valence electrons relax about the hole. The hole is spherical and has no spin, and the other core electrons are frozen, so there are no multiplets, spin–orbit splittings, satellites or widths. The structures were relaxed beforehand in our DFT code's HSE06. The runs have the one k-point (¼, ¼, ¼). The electron leaves the cell, and the hole's periodic images are removed by this study's own solution of Komsa and Pasquarello's model, with the layers' calculated optical permittivities. That leaves a lone hole at its nearest interface, with the thick layer on each side going on for ever, and with any layer of under 8.5 Å between them as it is. No layer has free carriers. The defect has the lowest form that a search found near its site, from starts that were built by rule or proposed by learned potentials. It's named as it was built, and its bonds show what it became. Only a few of the added and near atoms have a hole. Most near ones were picked for a bond to an added atom or for the largest change of their potential in our DFT code, so they aren't typical. Each charge has the spin that a search for lower electronic states found in our DFT code, and keeps it with the hole. Of the charges that stayed at the defect, those given are up to three that HSE06 has lowest as the Fermi level crosses the upper half of the gap of amorphous InGaZnO₄, with the one at its top, and the neutral one of a bare O vacancy. None under −4 was tried, and those over +4 only for some impurities and added protons. The defect's own images are removed by that model too, with static permittivities, and its cell is lined up with the clean stack at the far atoms. The PAW files are Ga_d, H, In_d, O, Si_GW, Sn_d and Zn. VASP's warning from BRMIX comes once, as a charged cell's run starts from neutral atoms' densities, and is harmless there. Where mixing didn't settle, a run went on by direct minimisation, and any error from FEXCP is that first try's.", "known_errors": "Against measurements, this study's HSE06 values (r²SCAN's at metals) were off on average by 0.32 eV (28.4%) in 55 shifts of atoms at interfaces or defects (with the right sign in 50 of the 51 of 0.3 eV or more), 0.33 eV (12.1%) in 16 shifts between layers (with the right sign in 16 of the 16 of 0.3 eV or more) and 0.42 eV (42% of a typical shift of 1 eV) in 38 lines counted from another element's or from a metal's Fermi level. Our marks are 25% with nine right signs in ten for each of the first two groups, and 0.5 eV for the third. By those, the first misses. Without GeO₂'s values, whose miss led us to change Ge's PAW file, the first group was 0.29 eV (26.6%) off, and the first misses. 49 more measured values have no calculated one. A measured peak's assignment to a bonding is itself often inferred, and some were measured on another shell, as Ga's and Ge's 3d. Of the shifts in the first two groups, O's 12 were 0.50 eV (32.1%) off. As a test of the frozen core, HSE06's shifts between gas molecules were set against all-electron ΔSCF in PySCF: Sn 3d was, in one shift, 0.13 eV (4%) too large; O 1s was, on average over 15 shifts, 0.02 eV (1%) off. In r²SCAN, a cell of twice the area moved six shifts in three clean stacks by up to 0.04 eV (4% of a shift of 1 eV), and a 4 × 4 mesh of k-points by up to 0.01. A shift between two layers includes this model's interface dipole. Its error can only be judged from the band offsets, which have the functional's own error too. In our DFT code's HSE06 its barrier for holes from amorphous InGaZnO₄ into amorphous SiO₂, as a mean over its interfaces, is 0.81 eV (51%) under one laboratory's measurement. Over this study's defects the size checks average 0.02, 0.03 and 0.07 eV at charges 0, ±1 and ±2 (about 9, 3 and 6% of the initial-state changes), though far-reaching forms have none. At ±3 and ±4, where few have one, the correction for the defect's images averages 0.4 eV (25%). No higher charge has one, so those are the least sure. ", "conventions": "A shift is positive where the binding energy is higher, and counts from a layer's mean line in the clean stack: O 1s from that of the amorphous InGaZnO₄. A mean line is that of the layer's regular inner atoms, with their mean initial state and the mean screening of up to three of them. A shift's initial-state part is that of the core's Kohn–Sham level in the ground state, and its final-state part is the rest, which comes from how the hole is screened. Each binding energy is calculated as a difference from the same line in a gas, and put on an absolute scale by the measured Sn 3d₅/₂ at 492.74 eV in SnH₄ (as given in Avanzino and Jolly, Lawrence Berkeley Laboratory report LBL-3932, 1975, on an old scale that is probably about 0.2 eV low) and O 1s at 539.9 eV in H₂O (as given in Huang, J. Chem. Theory Comput., 20, 7990, 2024). A shift uses no measured value. The valence edge of amorphous InGaZnO₄ is its bulk's, at the layer's middle in the clean stack, in each functional's own bands, and a crystal's includes spin–orbit coupling. Its distance from this cell's last filled level is our DFT code's, with r²SCAN's for PBEsol. A measurement from the Fermi level is higher by that level's height over the edge. An IAO charge is an atom's charge in our DFT code's intrinsic atomic orbitals, in HSE06, without the hole. Atoms keep their numbers in the clean stack. A depth counts from the plane that divides two layers, which an interface's own atoms can lie on either side of. Interface 1 is amorphous InGaZnO₄ under amorphous SiO₂. Interface 2 is amorphous InGaZnO₄ over amorphous SiO₂. Added atoms follow the last. A change is an atom's binding energy with the defect, less its own in the clean stack. Places in Å count from the defect's centre, with z across the layers. In the model of the images the defect is three Gaussian charges of either sign, at that centre and 4 Å above and below it, which add up to its own and are fitted to the far atoms' levels.", "mean_lines_of_the_clean_stack": [{"line": "O 1s", "layer": "amorphous InGaZnO₄", "inner_atoms": 48, "of_which_a_hole_counts_in_the_mean": 3, "shift_eV": "the zero", "O 1s binding energy from the valence edge of amorphous InGaZnO₄, eV": {"HSE06": 527.8, "r²SCAN": 528.65, "PBEsol": 529.04}, "standard_deviation_of_their_initial_state_shifts_in_PBEsol_eV": 0.29, "slope_of_the_layer's_initial_state_shifts_along_z_in_PBEsol_eV_per_nm": -0.1, "part of the line that is screening by the other layers, in the continuum model, eV": 0.04}, {"line": "O 1s", "layer": "amorphous SiO₂", "inner_atoms": 37, "of_which_a_hole_counts_in_the_mean": 3, "shift_eV": {"HSE06": 1.6, "r²SCAN": 1.64, "PBEsol": 1.53}, "O 1s binding energy from the valence edge of amorphous InGaZnO₄, eV": {"HSE06": 529.41, "r²SCAN": 530.29, "PBEsol": 530.57}, "standard_deviation_of_their_initial_state_shifts_in_PBEsol_eV": 0.22, "slope_of_the_layer's_initial_state_shifts_along_z_in_PBEsol_eV_per_nm": 0.53, "part of the line that is screening by the other layers, in the continuum model, eV": -0.09}], "the_same_atoms_in_the_clean_stack": [{"atom": "O128", "place": "4.2 Å into the amorphous InGaZnO₄ from interface 1", "bonds_angstrom": {"Ga16": 1.856, "In37": 2.063, "In32": 2.158}, "bond_angles_degrees": [111, 116, 128], "iao_charge": -0.82, "O 1s shift, eV": {"HSE06": -0.05, "r²SCAN": -0.07, "PBEsol": -0.09}, "parts_of_PBEsol's_shift_eV": {"initial_state": -0.11, "final_state": 0.02}}, {"atom": "O123", "place": "1.3 Å into the amorphous InGaZnO₄ from interface 1", "bonds_angstrom": {"Ga14": 1.844, "In25": 2.12, "In30": 2.137}, "bond_angles_degrees": [96, 110, 135], "iao_charge": -0.85, "O 1s shift, eV": {"HSE06": -0.23, "r²SCAN": -0.23, "PBEsol": -0.26}, "parts_of_PBEsol's_shift_eV": {"initial_state": -0.44, "final_state": 0.18}}], "with_the_defect": [{"charge": "+2", "net_spin_moment_mu_B": 0, "Fermi levels at which our DFT code's HSE06 has it lowest of the charges that stayed at the defect, in eV over the valence edge of amorphous InGaZnO₄ where that layer comes nearest, in a gap of 2.62 eV": [0.0, 2.62], "place": "3.1 Å into the amorphous InGaZnO₄ from interface 1", "new_bonds_angstrom": {"Zn54–O108": 2.11, "O61–Sn246": 1.92, "O72–Sn246": 1.98, "O123–Sn246": 1.92, "O128–H247": 1.01, "O130–Sn246": 1.94}, "broken_bonds_angstrom": {"Zn54–O61": 2.97}, "atoms_with_a_hole": [{"atom": "Sn246", "which": "added", "place": "2.4 Å into the amorphous InGaZnO₄ from interface 1", "bonds_angstrom": {"O61": 1.921, "O123": 1.922, "O130": 1.935, "O72": 1.981}, "iao_charge": 1.74, "Sn 3d₅/₂ binding energy from the valence edge of amorphous InGaZnO₄, eV": {"HSE06": 485.29, "r²SCAN": 485.84, "PBEsol": 485.96}}, {"atom": "O128", "which": "bonded to the added H", "place": "4.1 Å into the amorphous InGaZnO₄ from interface 1", "bonds_angstrom": {"H247": 1.007, "Ga16": 1.974, "In37": 2.172, "In32": 2.425}, "iao_charge": -0.72, "O 1s shift, eV": {"HSE06": 2.41, "r²SCAN": 2.34, "PBEsol": 2.13}, "parts_of_PBEsol's_shift_eV": {"initial_state": 1.71, "final_state": 0.42}, "change_eV": {"HSE06": 2.46, "r²SCAN": 2.41, "PBEsol": 2.21}, "parts_of_PBEsol's_change_eV": {"initial_state": 1.82, "final_state": 0.39}}, {"atom": "O123", "which": "bonded to the added Sn", "place": "1.1 Å into the amorphous InGaZnO₄ from interface 1", "bonds_angstrom": {"Sn246": 1.922, "In25": 2.153, "In30": 2.182}, "bond_angles_degrees": [96, 112, 135], "iao_charge": -0.86, "O 1s shift, eV": {"HSE06": 0.93, "r²SCAN": 0.87, "PBEsol": 0.75}, "parts_of_PBEsol's_shift_eV": {"initial_state": 0.68, "final_state": 0.07}, "change_eV": {"HSE06": 1.16, "r²SCAN": 1.1, "PBEsol": 1.01}, "parts_of_PBEsol's_change_eV": {"initial_state": 1.12, "final_state": -0.11}}], "near_atoms_angstrom": {"O61": [-0.96, -0.37, -0.07], "H247": [-0.66, 1.1, -0.66], "Sn246": [0.67, -1.1, 0.66], "O130": [1.77, 0.44, 1.04], "O128": [-0.48, 2.03, -1.01], "O72": [1.61, -2.01, -0.83], "Ga11": [-2.63, -0.16, 0.67], "In37": [1.02, 2.88, 0.31], "O123": [0.22, -2.42, 1.98], "O214": [1.82, 1.18, -2.46], "O205": [-3.02, 0.76, -1.23], "O65": [-2.66, 1.6, 1.36], "Zn56": [1.24, 1.06, 2.97], "Ga16": [0.14, 1.86, -2.87], "Zn54": [-2.18, -0.27, -2.77], "O203": [-0.77, -3.54, -0.73], "In32": [-2.79, 2.76, -1.09], "O62": [-1.2, 1.09, -3.81], "O243": [2.85, -1.44, 2.9]}, "PBEsol's initial-state changes of the near atoms' lines, with no hole, eV": {"O61 1s": 0.82, "O130 1s": 1.03, "O128 1s": 1.82, "O72 1s": 1.01, "Ga11 2p": 0.62, "In37 3d": 0.78, "O123 1s": 1.12, "O214 1s": 0.59, "O205 1s": 0.65, "O65 1s": 0.5, "Zn56 2p": 0.79, "Ga16 2p": 0.92, "Zn54 2p": 0.5, "O203 1s": 0.55, "In32 3d": 0.71, "O62 1s": 0.6, "O243 1s": 0.72}}], "agreement_of_the_functionals_on_the_changes": {"margin": 0.1, "all methods": {"on_each_atom's_sign": {"agree": 2, "disagree": 0}, "on_each_pair's_order": {"agree": 1, "disagree": 0}}, "r²SCAN against HSE06": {"on_each_atom's_sign": {"agree": 2, "disagree": 0}, "on_each_pair's_order": {"agree": 1, "disagree": 0}, "mean_difference": -0.055, "mean_absolute_difference_as_percent_of_the_mean_size": 3.0, "mean_absolute_difference_in_changes_between_atoms_as_percent_of_their_mean_size": 0.8}, "PBEsol against HSE06": {"on_each_atom's_sign": {"agree": 2, "disagree": 0}, "on_each_pair's_order": {"agree": 1, "disagree": 0}, "mean_difference": -0.2, "mean_absolute_difference_as_percent_of_the_mean_size": 11.0, "mean_absolute_difference_in_changes_between_atoms_as_percent_of_their_mean_size": 7.7}}, "median minutes for one hole on 32 CPUs, with each functional starting from the last one's orbitals": {"PBEsol": 8.3, "r²SCAN": 6.2, "HSE06": 71.1}, "run_times": ["single points of the ground state in VASP, in PBEsol, then r²SCAN, then HSE06, 2 runs (245 to 246 atoms): 4,713 to 7,763 s each on 32 vCPUs (Intel Xeon).", "single points with a core hole in VASP, in PBEsol, then r²SCAN, then HSE06, 11 runs (245 to 246 atoms): 3,908 to 8,041 s each on 32 vCPUs (AMD EPYC, Intel Xeon)."]}